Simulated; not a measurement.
{"formula": "Hf3CuAu2Al3", "space_group": "P-62m", "property": "electric field gradients and quadrupole couplings", "method": {"name": "r²SCAN", "program": "dft", "known_error": "These runs use's own PAW data, which differ from the ground state's."}, "notes": ["The gradients are for atoms at rest. Vzz is the tensor's principal value of largest size. A coupling is the size of eQVzz/h, for the isotope's tabulated quadrupole moment Q (Stone, IAEA, INDC(NDS)-0833, 2021).", "Spin–orbit coupling is left out, which can move the gradients at and beside Hf and Au. In our tests it moved some heavy elements' by next to nothing, and Bi's in Bi₂Se₃ by over half."], "caution": "Some of these results are doubtful; see the notes after them.", "values": {"sites": {"Hf": {"Vzz_1e21_V_per_m2": -17.1, "asymmetry": 0.95, "isotope": "177Hf", "quadrupole_coupling_size_MHz": 1397, "highest_NQR_line_MHz": 271}, "Cu": {"Vzz_1e21_V_per_m2": -0.22, "asymmetry": 0.0, "isotope": "63Cu", "quadrupole_coupling_size_MHz": 1.17, "highest_NQR_line_MHz": 0.586}, "Au": {"Vzz_1e21_V_per_m2": -23.6, "asymmetry": 0.0, "Vzz_axis": "along c", "isotope": "197Au", "quadrupole_coupling_size_MHz": 312, "highest_NQR_line_MHz": 156}, "Al": {"Vzz_1e21_V_per_m2": -0.96, "asymmetry": 0.33, "isotope": "27Al", "quadrupole_coupling_size_MHz": 3.39, "highest_NQR_line_MHz": 0.997}}}, "structure": {"cell": {"a": 6.735, "c": 4.012}, "sites": [["Hf", "3f", 0.4088, 0, 0], ["Cu", "1a", 0, 0, 0], ["Au", "2d", "1/3", "2/3", 0.5], ["Al", "3g", 0.7606, 0, 0.5]], "relaxed_in": "r²SCAN", "starting_structure": "a calculated one from the Open Quantum Materials Database"}, "ground_state": {"method": "r²SCAN", "program": "dft", "energy_above_hull_meV_per_atom": 12, "magnetic_order": "none"}, "notes_on_the_results": {"notes": ["By Löwdin's projections in the DFT code, Au's d orbitals hold 9.43 electrons, and dxy + dx²−y² − (dxz + dyz)/2 − dz² is +0.01, with z along the axis of Vzz. These counts move charge from anions to cations, so they compare only between sites with like neighbours, and to about 0.03 electron. A positive imbalance makes Vzz more positive, but uneven p orbitals, which aren't counted, often outweigh it.", "The gradient at Au is less sure than the known error says. Those of linear gold(I) were 11 to 38% too small, and those of square-planar gold(III) up to 1.9 mm/s off, most of all where the measured one is near zero.", "At Hf, Cu and Al, a coarser mesh of k-points may change the gradient by up to a quarter, or by 0.04 × 10²¹ V/m² where it is small.", "Where the asymmetry is near 1, Vzz's sign and axis say little."]}, "run_times": {"this_property": ["r²SCAN single point with electric field gradients (9 atoms, 2,880 k-points): 56 s on 4 vCPUs (Intel Xeon).", "r²SCAN single point with electric field gradients on a coarser k-mesh as a check (9 atoms, 1,600 k-points): 65 s on 4 vCPUs (Intel Xeon).", "r²SCAN single point (9 atoms, 768 k-points): 41 s on 4 vCPUs (AMD EPYC).", "Together these used 11 vCPU-minutes."]}}